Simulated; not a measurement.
{"material": "amorphous Ag₁₃Si₁₀Te₆₇Se₁₀", "family": "selector and phase-change alloys", "design": {"base": "Te", "second": "Se", "second_percent": 10, "third": "Si", "third_percent": 10, "fourth": "Ag", "fourth_percent": 13}, "nominal_atomic_percent": {"Ag": 13.0, "Se": 10.0, "Si": 10.0, "Te": 67.0}, "method": "The learned potential PET-MAD-S 1.6 cooled 6 melts of about 100 atoms (starting temperature 1300 to 1700 K) at 15 to 19 K/ps, under 1 GPa and with its pressure corrected to DFT's, to 45% of their starting temperature, and then to 300 K in a few ps. r²SCAN+rVV10 then relaxed each glass's atoms and volume at 0 K. The melts were cooled under a load, which was chosen to bring six trial glasses near their measured densities. So fast a quench leaves more disorder than a real glass has, and the composition may really crystallise or unmix. VASP then calculated the cells in r²SCAN+rVV10 at one k-point, without spin. A cell counts as relaxed if no force is over 0.15 eV/Å. A learned potential proposes how the ions follow a strain or a field, and directions in which it slides are pinned. That can leave one cell's modulus a fifth too high. The moduli are Voigt's averages, an upper bound. Neighbours are counted within 0.4 Å of the sum of their covalent radii but not across four-membered rings, and their means are over the atoms. The mean bond length averages each kind of bond's median. The formation energy is from the elements' crystals and molecules, whose runs had their own cutoff and k-meshes, with no correction. The electrons' responses are plain r²SCAN's. The spectrum is of independent electrons on a finer mesh, with the empty bands raised by HSE06's shift. Tauc's line is fitted where α is 100,000 to 400,000 per cm. The index is at 1550 nm, from that spectrum alone. The index leaves out the defects' absorption, below the Tauc gap or under 0.25 eV in r²SCAN. A nearly gapless cell's index can be a fifth from the others'.", "check_against_measurements": {"summary": "Against measurements on chalcogenide films and glasses, this method's mean error, and its root-mean-square error in a change, were: density 3% low and 4% (32 cases, and 1 with no value); Young's modulus 14% low and 20% (32 cases); index 7% high and 11% (18 cases); dielectric constant κ 4% high and 24% (8 cases, and 2 with no value); Tauc gap 22% low and 29% (27 cases). Over amorphous materials of all sorts, they were 1% high and 2% for 50 bond lengths, and 1% high and 13% for 53 coordination numbers. Between like materials the Tauc gap did no better than predicting no change. There were too few cases to judge dielectric constant κ. No formation energy or thermal conductivity was compared.", "properties": {"density": {"bar": "met", "least_change_taken_as_resolved": "10%"}, "Young's modulus": {"bar": "missed, with an error in a change of 20%, against a bar of 13% and 44% for predicting no change", "least_change_taken_as_resolved": "22%"}, "refractive index": {"bar": "missed, with an error in a change of 11%, against a bar of 3.5% and 22% for predicting no change", "least_change_taken_as_resolved": "13%"}, "mean bond length": {"bar": "missed, with an error in a change of 2.7% among films, against a bar of 2% and 22% for predicting no change", "least_change_taken_as_resolved": "4%"}, "mean coordination number": {"bar": "missed, with an error in a change of 13% (15% among films), against a bar of 10% and 69% for predicting no change", "least_change_taken_as_resolved": "17%"}}, "failed": {"Tauc gap, between like materials": "an error in a change of 29%, against a bar of 9% and 24% for predicting no change"}}, "remarks": ["Tauc's line is fitted to the cells' mean r²SCAN spectrum of independent electrons, raised by that much, where α is 100,000 to 400,000 cm⁻¹."], "density_g_per_cm3": {"mean": 5.727, "standard_error": 0.021, "cells": 6}, "youngs_modulus_gpa": {"mean": 23.791, "standard_error": 0.645, "cells": 6}, "refractive_index": {"mean": 4.487, "standard_error": 0.082, "cells": 4}, "tauc_gap_ev": {"mean": 0.551, "standard_error": 0.043, "cells": 4}, "mean_coordination": {"mean": 3.1, "standard_error": 0.031, "cells": 6}, "mean_bond_length_angstrom": {"mean": 2.744, "standard_error": 0.006, "cells": 6}, "formation_energy_ev_per_atom": {"mean": 0.023, "standard_error": 0.004, "cells": 6}, "reuss_lower_bound_on_youngs_modulus_gpa": 22.532, "neighbours": {"Ag": {"Ag": {"number": 0.436, "median_distance_angstrom": 2.987}, "Se": {"number": 0.487, "median_distance_angstrom": 2.69}, "Te": {"number": 3.667, "median_distance_angstrom": 2.835}}, "Se": {"Ag": {"number": 0.633, "median_distance_angstrom": 2.69}, "Si": {"number": 1.017, "median_distance_angstrom": 2.29}, "Te": {"number": 0.717, "median_distance_angstrom": 2.662}}, "Si": {"Se": {"number": 1.017, "median_distance_angstrom": 2.29}, "Si": {"number": 0.133, "median_distance_angstrom": 2.353}, "Te": {"number": 2.85, "median_distance_angstrom": 2.545}}, "Te": {"Ag": {"number": 0.711, "median_distance_angstrom": 2.835}, "Se": {"number": 0.107, "median_distance_angstrom": 2.662}, "Si": {"number": 0.425, "median_distance_angstrom": 2.545}, "Te": {"number": 1.542, "median_distance_angstrom": 2.869}}}, "spectrum": {"note": "Near and below the gap it includes the defect states that so fast a quench leaves.", "photon_energy_ev": [0.1, 0.6, 1.1, 1.6, 2.1, 2.6, 3.1, 3.6], "epsilon_2": [0.0, 8.395, 8.672, 14.633, 17.446, 16.267, 13.104, 9.661]}, "notes_on_the_results": {"remarks": ["Cell 1 gave no response to a field. The electrons didn't reach self-consistency.", "Cell 2 gave no response to a field. Its gap in r²SCAN is under 0.25 eV, which is too narrow for a finite field.", "Cell 3 gave no response to a field. Its gap in r²SCAN is under 0.25 eV, which is too narrow for a finite field.", "Cell 4 gave no response to a field. Its gap in r²SCAN is under 0.25 eV, which is too narrow for a finite field.", "HSE06's highest filled and lowest empty levels at Γ, which may be a defect's, lie 0.69, 0.39, 0.29, 0.27 eV apart in the cells. It puts the six levels on each side of the gap 0.29 eV further apart, on average, than r²SCAN does.", "The cells' own indices are 4.632, 4.372, 4.658, 4.315, and those cells' mean density is 5.715 g/cm³.", "These cells' mean spectrum absorbs at the index's wavelength (α is about 60,000 cm⁻¹), so that figure is the real part."]}, "run_times": ["melt and quench on the learned potential PET-MAD-S 1.6 (with VASP's single points, to correct its pressure), 6 runs (97 to 103 atoms): 4,272 to 6,288 s each on 4 vCPUs (AMD EPYC).", "r²SCAN+rVV10 relaxation in VASP, 6 runs (97 to 103 atoms): 893 to 1,984 s each on 16 vCPUs (AMD EPYC, Intel Xeon).", "a step, with no result, 4 runs: 112 to 10,080 s each on 16 vCPUs (AMD EPYC, Intel Xeon).", "r²SCAN+rVV10 elastic constants in VASP, 6 runs (97 to 103 atoms): 1,228 to 2,402 s each on 16 vCPUs (AMD EPYC, Intel Xeon).", "HSE06 levels in VASP, 4 runs (97 to 103 atoms): 211 to 272 s each on 16 vCPUs (AMD EPYC, Intel Xeon).", "r²SCAN optical spectrum in VASP, 4 runs (97 to 103 atoms): 607 to 902 s each on 16 vCPUs (AMD EPYC, Intel Xeon)."]}